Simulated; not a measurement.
{"formula": "Ba3RuN3", "space_group": "P6_3/m", "property": "altermagnetism and spin splitting", "method": {"name": "r²SCAN", "program": "dft", "known_error": "Its classing of a given order agreed with a second analysis for all 137 antiferromagnets in our tests, so it is as sure as the calculated order and structure."}, "notes": ["These values belong to the calculated collinear order, which may well not be the real one, and another order would have others.", "In the calculated order, spins are opposed in half of the Ru–Ru pairs at 5.50 Å and in all at 5.55 Å. The real crystal's pattern can be another.", "The remaining notes are on the crystal's structure and ground state.", "r²SCAN can give a metal moments that are too large, or that the real one lacks, and can choose the wrong order."], "caution": "The crystal's structure or ground state is in some doubt; see the notes after the results.", "structure": {"cell": {"a": 8.23, "c": 5.554}, "sites": [["Ba", "6h", 0.362, 0.0935, 0.25], ["Ru", "2c", "1/3", "2/3", 0.25], ["N", "6h", 0.1201, 0.6859, 0.25]], "relaxed_in": "r²SCAN", "starting_structure": "a calculated one from the Materials Project"}, "values": {"is_altermagnet": false, "largest_spin_moment_within_a_sphere_μB": 0.65}, "ground_state": {"method": "r²SCAN", "program": "dft", "energy_above_hull_meV_per_atom": 0, "magnetic_order": "antiferromagnetic"}, "notes_on_the_results": {"notes": ["It isn't an altermagnet, since a translation takes one spin's atoms to the other's, which makes the two spins' bands the same at every k-point. None of the orders that were searched is one.", "The remaining notes are on the crystal's structure and ground state.", "The ground state's bands, in r²SCAN, touch or overlap only slightly, and that functional can close a real gap.", "The ground state leaves out spin–orbit coupling, which is strong on Ru, and can change or remove the moments, and with them the order and any gap."]}}